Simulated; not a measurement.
{"formula": "K2(OH)Br", "space_group": "P2_1/m", "property": "phonon spectrum", "method": {"name": "harmonic phonons by finite displacements in r²SCAN", "program": "The DFT code for the forces and phonopy 4.13 for the interpolation, with our own scripts for the force constants and sums", "known_error": "In our tests of r²SCAN on insulators without moments, the highest optical frequency at Γ, without any longitudinal shift, was typically 1.3% from the measured one (91 crystals) and the entropy at 298 K 1.2% (62), with nine in ten within about 6 and 4%, but one soft polar mode was 30% too low."}, "notes": ["The force constants are from frozen waves at 18 distinct wavevectors, on a superlattice that is at least 16 Å across.", "The LO–TO splitting is from Born charges and ε∞ found by perturbation theory with r²SCAN.", "The optical frequencies at Γ are without the shift of the longitudinal modes.", "The sums over the modes are given whether or not the crystal survives to each temperature, and leave out anharmonicity and thermal expansion.", "An instability between the calculated wavevectors could be missed, as could a weak one to a uniform strain.", "The Debye temperature is that of a Debye spectrum with the same mean frequency, and can lie far from the usual one, which rests on the sound waves.", "The dispersion's lines are in the reciprocal axes of the conventional cell, and run from Γ up to the wave that doubles the primitive cell. A point with * is interpolated, which is least sure for the lowest branches, and can make a real mode imaginary. At ζ = 0 the longitudinal modes have their shift for that direction.", "Wavevectors q are in the reciprocal axes of the conventional cell.", "The remaining notes are on the crystal's structure and ground state.", "The gap in r²SCAN is typically 20 to 30% too narrow, by our tests."], "values": {"has_imaginary_modes": false, "highest_frequency_cm-1": 3764, "optical_frequencies_at_gamma_cm-1": [50, 53, 60, 82, 83, 93, 95, 96, 105, 107, 113, 113, 136, 155, 159, 205, 207, 209, 211, 249, 255, 552, 555, 585, 594, 3762, 3763], "highest_longitudinal_frequency_at_gamma_cm-1": 3764, "frequencies_at_zone_boundary_cm-1": {"q = (1/2, 0, 0)": [28, 30, 44, 44, 64, 78, 78, 81, 83, 93, 100, 110, 110, 110, 112, 147, 153, 156, 207, 208, 210, 211, 249, 290, 552, 555, 586, 595, 3762, 3763], "q = (0, 0, 1/2)": [31, 39, 48, 51, 61, 68, 73, 76, 85, 86, 95, 107, 112, 114, 115, 135, 150, 160, 207, 208, 215, 241, 256, 271, 552, 556, 597, 598, 3762, 3762], "q = (0, 1/2, 1/2)": [48, 48, 68, 68, 82, 82, 95, 95, 100, 100, 109, 109, 117, 117, 135, 135, 151, 151, 179, 179, 230, 230, 250, 250, 580, 580, 597, 597, 3762, 3762], "q = (0, 1/2, 0)": [50, 50, 66, 66, 77, 77, 97, 97, 102, 102, 106, 106, 110, 110, 137, 137, 153, 153, 180, 180, 233, 233, 249, 249, 586, 586, 589, 589, 3762, 3762], "q = (1/2, 0, 1/2)": [51, 53, 54, 60, 61, 70, 76, 81, 84, 85, 89, 99, 110, 114, 114, 137, 149, 160, 205, 207, 208, 228, 257, 281, 552, 554, 597, 597, 3762, 3763], "q = (1/2, 1/2, 1/2)": [63, 63, 71, 71, 76, 76, 84, 84, 98, 98, 107, 107, 117, 117, 137, 137, 152, 152, 179, 179, 232, 232, 250, 250, 582, 582, 595, 595, 3762, 3762], "q = (1/2, 1/2, 0)": [64, 64, 67, 67, 75, 75, 88, 88, 98, 98, 106, 106, 109, 109, 136, 136, 156, 156, 180, 180, 232, 232, 251, 251, 586, 586, 589, 589, 3762, 3762]}, "dispersion_cm-1": {"(ζ, 0, 0)": {"ζ = 0": [0, 0, 0, 50, 53, 60, 83, 83, 93, 95, 105, 107, 113, 113, 123, 136, 155, 162, 205, 207, 209, 211, 249, 295, 552, 555, 585, 594, 3762, 3764], "ζ = 1/4": [18, 19, 44, 48, 49, 60, 82, 86, 90, 93, 106, 108, 112, 112, 114, 142, 153, 160, 207, 207, 209, 212, 249, 292, 553, 555, 586, 594, 3762, 3763], "ζ = 1/2": [28, 30, 44, 44, 64, 78, 78, 81, 83, 93, 100, 110, 110, 110, 112, 147, 153, 156, 207, 208, 210, 211, 249, 290, 552, 555, 586, 595, 3762, 3763]}, "(0, ζ, 0)": {"ζ = 0": [0, 0, 0, 50, 53, 60, 82, 93, 95, 96, 98, 105, 107, 113, 113, 136, 155, 159, 205, 209, 211, 249, 255, 263, 555, 585, 588, 594, 3762, 3763], "ζ = 1/4": [29, 50, 56, 66, 67, 73, 80, 92, 94, 95, 95, 112, 116, 120, 129, 129, 149, 152, 193, 195, 217, 244, 253, 258, 572, 584, 590, 592, 3761, 3763], "ζ = 1/2": [50, 50, 66, 66, 77, 77, 97, 97, 102, 102, 106, 106, 110, 110, 137, 137, 153, 153, 180, 180, 233, 233, 249, 249, 586, 586, 589, 589, 3762, 3762]}, "(0, 0, ζ)": {"ζ = 0": [0, 0, 0, 50, 53, 60, 83, 83, 93, 95, 97, 107, 113, 113, 118, 136, 155, 164, 205, 207, 209, 243, 249, 276, 552, 555, 594, 598, 3762, 3763], "ζ = 1/4*": [18, 27, 37, 51, 52, 63, 74, 85, 88, 91, 101, 103, 111, 114, 117, 136, 154, 159, 207, 209, 211, 242, 253, 274, 552, 555, 595, 598, 3762, 3763], "ζ = 1/2": [31, 39, 48, 51, 61, 68, 73, 76, 85, 86, 95, 107, 112, 114, 115, 135, 150, 160, 207, 208, 215, 241, 256, 271, 552, 556, 597, 598, 3762, 3762]}}, "density_of_states": {"bin_width_cm-1": 200, "percent_of_modes": [64, 16, 13, 0, 0, 0, 0, 0, 0, 0, 0, 0, 0, 0, 0, 0, 0, 0, 7]}, "mean_frequency_cm-1": 431, "mean_frequency_by_element_cm-1": {"K": 119, "O": 281, "H": 1562, "Br": 73}, "debye_temperature_of_the_mean_frequency_K": 826, "widest_gap_cm-1": 3161, "branch_groups": [{"branches": 18, "range_cm-1": [0, 166], "kinetic_energy_percent": {"K": 61, "Br": 33}}, {"branches": 6, "range_cm-1": [179, 295], "kinetic_energy_percent": {"O": 79, "K": 17}}, {"branches": 4, "range_cm-1": [552, 600], "kinetic_energy_percent": {"H": 96}}, {"branches": 2, "range_cm-1": [3761, 3764], "kinetic_energy_percent": {"H": 94}}], "zero_point_energy_meV_per_atom": 80.1, "vibrational_free_energy_meV_per_atom": {"50 K": 79, "100 K": 74, "200 K": 54, "298 K": 24, "600 K": -107, "1000 K": -336}, "vibrational_entropy_J_per_K_mol_atoms": {"50 K": 5.1, "100 K": 13.4, "200 K": 25.4, "298 K": 33.4, "600 K": 48.8, "1000 K": 60.5}, "isochoric_heat_capacity_J_per_K_mol_atoms": {"50 K": 8.8, "100 K": 15.0, "200 K": 19.3, "298 K": 21.0, "600 K": 22.6, "1000 K": 23.2}, "isochoric_specific_heat_at_298_K_J_per_g_K": 0.599, "mean_on_site_force_constant_N_per_m": {"K": 38, "O": 309, "H": 277, "Br": 28}, "rms_displacement_along_one_axis_at_298_K_Å": {"K": 0.157, "O": 0.154, "H": 0.216, "Br": 0.16}, "rms_displacement_along_one_axis_at_0_K_Å": {"K": 0.066, "O": 0.077, "H": 0.158, "Br": 0.057}, "rms_displacement_by_axis_at_298_K_Å": {"K": {"a": 0.171, "b": 0.148, "c": 0.149}, "O": {"a": 0.16, "b": 0.142, "c": 0.162}, "H": {"a": 0.178, "b": 0.241, "c": 0.23}, "Br": {"a": 0.167, "b": 0.157, "c": 0.152}}}, "structure": {"cell": {"a": 6.71, "b": 4.248, "c": 8.47, "beta": 108.15}, "sites": [["K", "2e", 0.205, 0.25, 0.3818], ["K", "2e", 0.2098, 0.25, 0.966], ["O", "2e", 0.8135, 0.25, 0.8281], ["H", "2e", 0.6622, 0.25, 0.7887], ["Br", "2e", 0.6784, 0.25, 0.3]], "relaxed_in": "r²SCAN", "starting_structure": "a calculated one from the Materials Project"}, "ground_state": {"method": "r²SCAN", "program": "dft", "energy_above_hull_meV_per_atom": 3, "magnetic_order": "none"}, "notes_on_the_results": {"notes": ["The zone's boundary is listed only where a wave doubles the cell. The softest mode there has 48% of its kinetic energy on Br and 44% on K, and moves the atoms mostly along b. H moves furthest."]}, "run_times": {"this_property": ["r²SCAN single point, 83 runs: from 9 s (10 atoms, 64 k-points) to 28 s (20 atoms, 32 k-points) on 4 vCPUs (AMD EPYC), summing to 27 min.", "r²SCAN single point, 98 runs (40 atoms, 16 k-points): 10 to 33 s each on 16 vCPUs (AMD EPYC), summing to 28 min.", "r²SCAN DFPT permittivity and Born charges with their ground state (10 atoms, 36 k-points, further k-points of its own for the field's response): 11 s on 16 vCPUs (AMD EPYC).", "phonopy, phonon spectrum and thermal properties from given force constants (10 atoms): 3 s on 4 vCPUs (AMD EPYC).", "phonopy, phonon density of states from given force constants (10 atoms): 2 s on 4 vCPUs (AMD EPYC).", "phonopy, phonon dispersion from given force constants (10 atoms): 2 s on 4 vCPUs (AMD EPYC).", "Together these used 9.2 vCPU-hours."]}}